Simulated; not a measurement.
{"formula": "MgZr2Ir5B2", "space_group": "P4/mbm", "property": "plasma frequency and Fermi velocity", "method": {"name": "r²SCAN", "program": "The DFT code and BoltzTraP2 26.3.1", "known_error": "In our tests on 28 metals, its plasma frequencies missed the measured ones by 13% in the median and were mostly too high, most of all in the magnets Fe and FeSn, at 1.7 and 2.6 times the measured."}, "notes": ["BoltzTraP2 interpolated the bands from 210 irreducible k-points. The sums over the Fermi surface are at 300 K, without spin–orbit coupling. The plasma frequency is Drude's, unscreened. All electrons are taken to have one mean free path λ, which isn't calculated. Correlations that make electrons heavier are left out."], "caution": "Some of these results are doubtful; see the notes after them.", "structure": {"cell": {"a": 9.427, "c": 3.128}, "sites": [["Mg", "2a", 0, 0, 0], ["Zr", "4g", 0.1772, 0.6772, 0], ["Ir", "2c", 0, 0.5, 0.5], ["Ir", "8j", 0.0701, 0.2208, 0.5], ["B", "4g", 0.3774, 0.8774, 0]], "relaxed_in": "r²SCAN", "starting_structure": "a calculated one from the Alexandria database"}, "values": {"plasma_frequency_eV": 3.4, "rms_fermi_velocity_1e5_m_per_s": 4.98, "resistivity_times_mean_free_path_1e-16_ohm_m2": 22.5, "lowest_plasma_frequency_eV": 0.92, "highest_plasma_frequency_eV": 5.74, "resistivity_times_mean_free_path_along_best_axis_1e-16_ohm_m2": 8.06, "resistivity_times_mean_free_path_along_worst_axis_1e-16_ohm_m2": 213}, "ground_state": {"method": "r²SCAN", "program": "dft", "energy_above_hull_meV_per_atom": 34, "magnetic_order": "none"}, "notes_on_the_results": {"notes": ["The plasma frequency is 0.92 eV in the ab plane and 5.74 along c, with a root mean square of 3.40. On their own k-mesh, these sums have 0.25 states per eV and atom at the Fermi level.", "The resistivity times λ is 213 × 10⁻¹⁶ Ω m² in the ab plane and 8.06 along c, with a harmonic mean of 22.5.", "Its free electrons move almost only along one direction. Such a metal often opens a gap by a Peierls distortion, which needs a larger cell or less symmetry than the relaxation allows."]}, "run_times": {"this_property": ["r²SCAN single point with band energies, 5 runs (20 atoms, 162 k-points): from 10 s (bands at 42 k-points) to 65 s (bands at 320 k-points) on 16 vCPUs, summing to 3.0 min.", "BoltzTraP2, band interpolation and Boltzmann transport, 3 runs (20 atoms): from 4 s (12 bands, 42 irreducible k-points) to 5 s (12 bands, 210 irreducible k-points) on 4 vCPUs (Intel Xeon), summing to 13 s.", "Together these used 49 vCPU-minutes."]}}